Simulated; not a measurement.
{"formula": "Sr4V3O10", "space_group": "Immm", "property": "a calculation that gave no result", "of": {"calculation": "a search for hops in a learned potential", "settings": {"ion": "O", "by": "interstitial"}}, "method": {"name": "a search for hops in a learned potential, for the crystal as relaxed in r²SCAN+U (U = 1 eV on V)", "program": "UPET 0.3.1, and the DFT code"}, "notes": ["The remaining notes are on the crystal's structure and ground state.", "r²SCAN+U can choose the wrong magnetic order, or give one to a crystal that really has none.", "A U can give moments to a compound with one d electron that really has none, as it does the metal SrVO₃, and VO₂, whose ions really pair.", "With a U, an order of the d orbitals can distort a crystal far more than it really does."], "caution": "The crystal's structure or ground state is in some doubt; see the notes after the results.", "structure": {"cell": {"a": 3.845, "b": 3.898, "c": 27.657}, "sites": [["Sr", "4i", 0, 0, 0.2988], ["Sr", "4i", 0, 0, 0.4307], ["V", "2a", 0, 0, 0], ["V", "4i", 0, 0, 0.1389], ["O", "2b", 0, 0.5, 0.5], ["O", "2d", 0.5, 0, 0.5], ["O", "4i", 0, 0, 0.0718], ["O", "4i", 0, 0, 0.2078], ["O", "4j", 0.5, 0, 0.1389], ["O", "4j", 0.5, 0, 0.3609]], "relaxed_in": "r²SCAN+U (U = 1 eV on V)", "starting_structure": "a calculated one from the Materials Project"}, "ground_state": {"method": "r²SCAN+U", "program": "dft", "energy_above_hull_meV_per_atom": 10, "magnetic_order": "antiferromagnetic", "kind_of_order_is_decided_in_this_method": false}, "notes_on_the_results": {"notes": ["No barrier is given for interstitial O, since the search in the learned potential failed to reach the saddle of a hop that may decide the barrier. So DFT had no sound path to calculate. The search ran in the learned potential PET-OMat, in a supercell of 102 atoms that repeats every 7.8 Å, with the crystal's lattice held. The interstitial and its saddles were then relaxed again in a cell of 204 atoms (13.9 Å), whose energies are given. In PET-OMat the perfect supercell is slightly unstable: relaxed from small random shifts, its atoms end up to 0.10 Å from their sites, and its energy falls by 3.9 meV per atom, or 0.39 eV in all. The hops are those of the distorted supercell, with one of each kind standing for the rest. The interstitial can rest in several forms. Form A is at (0.50, 0.00, 0.25), with 4 Sr at 2.30 Å and 6 O at 2.63 to 2.97 Å. Form B, which is 0.51 eV higher, is at (0.22, 0.50, 0.27), with 1 O at 1.49 Å. Form C, which is 0.58 eV higher, is at (0.00, 0.76, 0.23), with 1 O at 1.48 Å. Form D, which is 0.58 eV higher, is at (0.00, 0.24, 0.23), with 1 O at 1.47 Å. Form E, which is 1.21 eV higher, is a pair of O atoms 2.11 Å apart that share one O2 site. Energies are counted from the interstitial's lowest form. The interstitial's lowest hops are one from form C to form D, in which 2 atoms move together, by 1.08 and 1.08 Å, with its saddle at 0.66 eV; one from form C to form C, in which 2 atoms move together, by 3.92 and 1.08 Å, at 0.82 eV; one from form B to form C, in which 2 atoms move, but not in step, by 1.25 and 1.08 Å, at 0.85 eV; one from form A to form C, in which 2 atoms move together, by 3.92 and 2.26 Å, at 0.85 eV; one from form B to form D, in which 2 atoms move, but not in step, by 1.25 and 1.08 Å, at 0.85 eV. Of 80 candidate hops, 14 were followed to a saddle. As the potential relaxes them, without DFT, the hops that it followed to a saddle cross the crystal along a at 0.82 eV, which is at best an upper limit. That figure doesn't count as a value. Halfway along, and roughly relaxed by the potential in the smaller cell, one hop whose saddle wasn't reached lies at 0.75 eV. The search broke down there, so that is no result. Its band had its highest image at 66.71 eV when given up, which is no result either. Every barrier, place, length and energy here, but the perfect crystal's, comes from structures that the learned potential relaxed and DFT didn't. Fixed settings of the search for hops, unless a run says otherwise: BFGS relaxes the defect's forms to 0.015 eV/Å or for 150 steps, whichever comes first. Each hop is first relaxed halfway along, in up to 5 of the roomiest ways past the atoms in between. Only hops that may bear on a barrier, and a few more, get a band, by one of those ways. Another way gets one only if its middle lies below that band's top, so a lower way can be missed. A band starts with 5 to 9 images between its ends, and has springs of 1 eV/Å² and the improved tangent. FIRE moves it to 0.3 eV/Å or for 25 steps, and then, with its top image climbing and looser limits for the others, to 0.04 eV/Å or for 80 steps. A band that passes a resting place is split there. A top image that hasn't settled is then moved on its own, by BFGS. A hop is given up if its ends relax to other places, if over 0.12 eV/Å is left on its top image, or if an atom jumps over 2.2 Å between images. In a larger cell BFGS relaxes each form and saddle to 0.01 eV/Å or for 110 steps, with a saddle kept from moving along its band. Any band still running 120 minutes into the search is stopped, and so is any relaxation at 180 minutes. Within one search, any second potential only recalculates the energies, with no atom moved, and its figures aren't given here.", "The remaining notes are on the crystal's structure and ground state.", "The crystal's structure is within 0.1 Å of space group I4/mmm.", "The crystal's relaxation began in space group I4/mmm with 17 atoms in the primitive cell, and didn't keep that symmetry.", "The magnetic order is undecided, since the states that were compared may fill their orbitals differently.", "The crystal comes out as a metal with its U, which suits insulators: a U favours moments, and an order of charges or orbitals that would open a gap can be missed."]}, "run_times": {"this_calculation": ["The learned potential PET-OMat, relaxations and nudged elastic bands for an interstitial's hops, then single points of the smaller cell in MACE-MPA-0 (103 atoms, at least 14 paths, minima and saddles relaxed again with 205 atoms): 2.0 h on 16 vCPUs (Intel Xeon)."]}}